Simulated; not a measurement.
{"formula": "SrCaAu2Sb2", "space_group": "P-3m1", "property": "plasma frequency and Fermi velocity", "method": {"name": "r²SCAN+rVV10", "program": "The DFT code and BoltzTraP2 26.3.1", "known_error": "In our tests on 28 metals, its plasma frequencies missed the measured ones by 13% in the median and were mostly too high, most of all in the magnets Fe and FeSn, at 1.7 and 2.6 times the measured."}, "caution": "Some of these results are doubtful; see the notes after them.", "structure": {"cell": {"a": 4.665, "c": 8.383}, "sites": [["Sr", "1a", 0, 0, 0], ["Ca", "1b", 0, 0, 0.5], ["Au", "2d", "1/3", "2/3", 0.2746], ["Sb", "2d", "1/3", "2/3", 0.7451]], "relaxed_in": "r²SCAN+rVV10", "starting_structure": "a calculated one from the Open Quantum Materials Database"}, "values": {"plasma_frequency_eV": null, "rms_fermi_velocity_1e5_m_per_s": null, "resistivity_times_mean_free_path_1e-16_ohm_m2": null}, "ground_state": {"method": "r²SCAN+rVV10", "program": "dft", "energy_above_hull_meV_per_atom": 2, "magnetic_order": "none"}, "notes_on_the_results": {"notes": ["The sums over the Fermi surface are at 300 K, without spin–orbit coupling. The plasma frequency is Drude's, unscreened. All electrons are taken to have one mean free path λ, which isn't calculated. Correlations that make electrons heavier are left out. The figures below failed a check, so they are only a guide, and aren't given as values.", "The plasma frequency is 1.46 eV in the ab plane and 0.42 along c, with a root mean square of 1.22. The root-mean-square velocity is 7.17 × 10⁵ m/s. On their own k-mesh, these sums have 0.029 states per eV and atom at the Fermi level.", "The resistivity times λ is 190 × 10⁻¹⁶ Ω m² in the ab plane and 1300 along c, with a harmonic mean of 267. A product of over 999 isn't given as a value, since it is only rough, and the k-mesh's noise can make it far too low.", "These figures aren't settled: between the two densest k-meshes that were used, the lowest, the middle and the highest plasma frequency differ by 0.02, 0.10 and 0.10 eV, and their root mean square by 7%.", "These figures fail our check of the slopes at some points, where the interpolated ones are about 8% too shallow."]}, "run_times": {"this_property": ["r²SCAN+rVV10 single point with band energies (6 atoms, 375 k-points, bands at 69 k-points): 16 s on 4 vCPUs (AMD EPYC).", "r²SCAN+rVV10 single point with band energies, 15 runs (6 atoms, 375 k-points): from 8 s (bands at 429 k-points) to 22 s (bands at 1,644 k-points) on 16 vCPUs (AMD EPYC), summing to 3.6 min.", "BoltzTraP2, band interpolation and Boltzmann transport, 5 runs (6 atoms, 6 bands): from 4 s (69 irreducible k-points) to 80 s (3,034 irreducible k-points) on 4 vCPUs (AMD EPYC), summing to 1.8 min.", "BoltzTraP2, band interpolation and Boltzmann transport (6 atoms, 6 bands, 8,224 irreducible k-points): 4.4 min on 32 vCPUs (AMD EPYC).", "Together these used 3.5 vCPU-hours."]}}